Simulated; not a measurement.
{"material": "amorphous Sb₁₃P₁₁Te₇₆", "family": "selector and phase-change alloys", "design": {"base": "Te", "second": "Sb", "second_percent": 13, "third": "P", "third_percent": 11, "fourth": null, "fourth_percent": 0}, "nominal_atomic_percent": {"P": 11.0, "Sb": 13.0, "Te": 76.0}, "method": "A learned potential (a NEP) cooled 6 melts of about 100 atoms (starting temperature 1200 K) at 0.7 to 2.1 K/ps, under 0.3 GPa, and another, PET-MAD, annealed them. r²SCAN+rVV10 then relaxed each glass's atoms and volume at 0 K. The melts were cooled under a load, which was chosen to bring six trial glasses near their measured densities. So fast a quench leaves more disorder than a real glass has, and the composition may really crystallise or unmix. VASP then calculated the cells in r²SCAN+rVV10 at one k-point, without spin. A cell counts as relaxed if no force is over 0.15 eV/Å. A learned potential proposes how the ions follow a strain or a field, and directions in which it slides are pinned. That can leave one cell's modulus a fifth too high. The moduli are Voigt's averages, an upper bound. Neighbours are counted within 0.4 Å of the sum of their covalent radii but not across four-membered rings, and their means are over the atoms. The mean bond length averages each kind of bond's median. The formation energy is from the elements' crystals and molecules, whose runs had their own cutoff and k-meshes, with no correction. The electrons' responses are plain r²SCAN's. The spectrum is of independent electrons on a finer mesh, with the empty bands raised by HSE06's shift. Tauc's line is fitted where α is 100,000 to 400,000 per cm. The index is at 1550 nm, from that spectrum alone. The index leaves out the defects' absorption, below the Tauc gap or under 0.25 eV in r²SCAN. A nearly gapless cell's index can be a fifth from the others'.", "check_against_measurements": {"summary": "Against measurements on chalcogenide films and glasses, this method's mean error, and its root-mean-square error in a change, were: density 3% low and 4% (32 cases, and 1 with no value); Young's modulus 14% low and 20% (32 cases); index 7% high and 11% (18 cases); dielectric constant κ 4% high and 24% (8 cases, and 2 with no value); Tauc gap 22% low and 29% (27 cases). Over amorphous materials of all sorts, they were 1% high and 2% for 50 bond lengths, and 1% high and 13% for 53 coordination numbers. Between like materials the Tauc gap did no better than predicting no change. There were too few cases to judge dielectric constant κ. No formation energy or thermal conductivity was compared.", "properties": {"density": {"bar": "met", "least_change_taken_as_resolved": "10%"}, "Young's modulus": {"bar": "missed, with an error in a change of 20%, against a bar of 13% and 44% for predicting no change", "least_change_taken_as_resolved": "22%"}, "refractive index": {"bar": "missed, with an error in a change of 11%, against a bar of 3.5% and 22% for predicting no change", "least_change_taken_as_resolved": "13%"}, "mean bond length": {"bar": "missed, with an error in a change of 2.7% among films, against a bar of 2% and 22% for predicting no change", "least_change_taken_as_resolved": "4%"}, "mean coordination number": {"bar": "missed, with an error in a change of 13% (15% among films), against a bar of 10% and 69% for predicting no change", "least_change_taken_as_resolved": "17%"}}, "failed": {"Tauc gap, between like materials": "an error in a change of 29%, against a bar of 9% and 24% for predicting no change"}}, "remarks": ["Tauc's line is fitted to the cells' mean r²SCAN spectrum of independent electrons, raised by that much, where α is 100,000 to 400,000 cm⁻¹."], "density_g_per_cm3": {"mean": 5.6, "standard_error": 0.019, "cells": 6}, "youngs_modulus_gpa": {"mean": 20.917, "standard_error": 0.698, "cells": 6}, "refractive_index": {"mean": 4.99, "standard_error": 0.062, "cells": 4}, "tauc_gap_ev": {"mean": 0.447, "standard_error": 0.073, "cells": 4}, "mean_coordination": {"mean": 2.493, "standard_error": 0.043, "cells": 6}, "mean_bond_length_angstrom": {"mean": 2.79, "standard_error": 0.006, "cells": 6}, "formation_energy_ev_per_atom": {"mean": 0.093, "standard_error": 0.001, "cells": 6}, "reuss_lower_bound_on_youngs_modulus_gpa": 18.634, "neighbours": {"P": {"P": {"number": 2.212, "median_distance_angstrom": 2.235}, "Sb": {"number": 0.061, "median_distance_angstrom": 2.628}, "Te": {"number": 0.803, "median_distance_angstrom": 2.531}}, "Sb": {"P": {"number": 0.051, "median_distance_angstrom": 2.628}, "Te": {"number": 3.256, "median_distance_angstrom": 2.903}}, "Te": {"P": {"number": 0.116, "median_distance_angstrom": 2.531}, "Sb": {"number": 0.557, "median_distance_angstrom": 2.903}, "Te": {"number": 1.596, "median_distance_angstrom": 2.863}}}, "spectrum": {"note": "Near and below the gap it includes the defect states that so fast a quench leaves.", "photon_energy_ev": [0.4, 0.9, 1.4, 1.9, 2.4, 2.9, 3.4], "epsilon_2": [30.138, 11.265, 18.466, 22.551, 22.79, 19.226, 14.852]}, "notes_on_the_results": {"remarks": ["2 of the 6 melts showed Bragg peaks at first, and ended amorphous only when cooled again, faster.", "Cell 1 gave no response to a field. Its gap in r²SCAN is under 0.25 eV, which is too narrow for a finite field.", "Cell 2 gave no response to a field. Its gap in r²SCAN is under 0.25 eV, which is too narrow for a finite field.", "Cell 3 gave no response to a field. Its gap in r²SCAN is under 0.25 eV, which is too narrow for a finite field.", "Cell 4 gave no response to a field. Its gap in r²SCAN is under 0.25 eV, which is too narrow for a finite field.", "HSE06's highest filled and lowest empty levels at Γ, which may be a defect's, lie 0.36, 0.45, 0.30, 0.22 eV apart in the cells. It puts the six levels on each side of the gap 0.25 eV further apart, on average, than r²SCAN does.", "The cells' own indices are 4.870, 5.079, 4.910, 5.121, and those cells' mean density is 5.606 g/cm³.", "These cells' mean spectrum absorbs at the index's wavelength (α is about 80,000 cm⁻¹), so that figure is the real part."]}, "run_times": ["melt and quench on a learned NEP in LAMMPS, and an anneal on PET-MAD-S 1.6, 6 runs (100 atoms): 860 to 1,432 s each on 4 vCPUs (AMD EPYC).", "r²SCAN+rVV10 relaxation in VASP, 6 runs (100 atoms): 1,136 to 4,174 s each on 16 vCPUs (AMD EPYC).", "a step, with no result, 4 runs: 126 to 144 s each on 16 vCPUs (AMD EPYC, Intel Xeon).", "r²SCAN+rVV10 elastic constants in VASP, 6 runs (100 atoms): 1,254 to 1,994 s each on 16 vCPUs (AMD EPYC, Intel Xeon).", "HSE06 levels in VASP, 4 runs (100 atoms): 228 to 272 s each on 16 vCPUs (AMD EPYC, Intel Xeon).", "r²SCAN optical spectrum in VASP, 4 runs (100 atoms): 625 to 1,184 s each on 16 vCPUs (AMD EPYC, Intel Xeon)."]}